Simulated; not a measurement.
{"formula": "Y3GaO6", "space_group": "Cmc2_1", "property": "thermal expansion", "method": {"name": "the quasi-harmonic approximation to first order (Grüneisen's relation), by finite displacements in r²SCAN", "program": "The DFT code for the forces and stresses, with our own scripts for the phonons and their sums", "known_error": "In our test of r²SCAN on 31 insulators without moments, mostly simple and all bonded in three dimensions, the mean coefficient near 300 K was typically 9% from the measured one, and nine in ten were within 20%, while the seven whose axes were compared, all uniaxial, were typically 1 × 10⁻⁶/K off along an axis and 4 at worst, which a crystal that expands more may exceed."}, "notes": ["The phonons are frozen waves at 2 special wavevectors, in supercells of up to 40 atoms, with the crystal pulled and pushed by up to 0.8%.", "The modes and the stiffness are kept as at 0 K, so above 300 K a real crystal's coefficient usually rises further than these do.", "The full quasi-harmonic approximation, which lets the crystal soften as it swells and here, as a simplification, takes each frequency as a straight line in the strain, tends to overshoot in insulators.", "The listed modes are at the volume of 0 K, and their Grüneisen parameters are for pressure from all sides. A single mode's is less sure than a group's, above all at a low frequency.", "Left out are defects, melting and other changes of phase, and any anharmonicity beyond the modes' shift with strain.", "A mean coefficient is over the directions, and at one temperature unless a range is named. The bulk moduli are Reuss's bound. Those at 0 and 300 K are the static lattice's at those temperatures' volumes, so they have only the softening that comes from swelling. The modes are grouped by frequency, and their Grüneisen parameters are weighted by heat capacity. Those, the thermal pressures and any compliances are at the volume of 0 K with zero-point motion, and the mean coefficient is the thermal pressure over three times the modulus there.", "Wavevectors q are in the reciprocal axes of the conventional cell.", "The remaining notes are on the crystal's structure and ground state.", "The gap in r²SCAN is typically 20 to 30% too narrow, by our tests."], "structure": {"cell": {"a": 8.845, "b": 11.095, "c": 5.403}, "sites": [["Y", "4a", 0, 0.1023, 0], ["Y", "8b", 0.1933, 0.3946, 0.0466], ["Ga", "4a", 0, 0.3068, 0.5785], ["O", "4a", 0, 0.2849, 0.2419], ["O", "4a", 0, 0.4601, 0.7219], ["O", "8b", 0.1575, 0.2361, 0.7564], ["O", "8b", 0.1604, 0.0166, 0.2742]], "relaxed_in": "r²SCAN", "starting_structure": "a calculated one from the Materials Project"}, "values": {"mean_linear_expansion_at_300_K_1e-6_per_K": 8.1, "expansion_by_axis_at_300_K_1e-6_per_K": {"a": 8.7, "b": 9.2, "c": 6.4}, "thermal_pressure_by_axis_at_300_K_MPa_per_K": {"a": 3.6, "b": 3.5, "c": 3.6}, "compliances_at_0_K_per_TPa": {"S11": 4.46, "S22": 4.82, "S33": 3.86, "S12": -1.04, "S13": -1.0, "S23": -1.1}, "mean_linear_expansion_by_temperature_1e-6_per_K": {"100 K": 3.4, "200 K": 6.6, "300 K": 8.1, "400 K": 8.8, "500 K": 9.2, "700 K": 9.6, "1000 K": 9.8, "1300 K": 9.9}, "mean_linear_expansion_from_300_to_1000_K_1e-6_per_K": 9.4, "fully_quasi_harmonic_expansion_at_300_K_1e-6_per_K": 8.4, "mean_gruneisen_parameter_at_300_K": 1.45, "mean_frequency_by_third_of_the_modes_cm-1": {"lowest": 154, "middle": 316, "highest": 536}, "gruneisen_parameter_by_third_of_the_modes": {"lowest": 1.5, "middle": 1.6, "highest": 1.1}, "part_of_mean_expansion_by_third_of_the_modes_1e-6_per_K": {"lowest": 3.4, "middle": 3.2, "highest": 1.6}, "thermal_pressure_at_300_K_MPa_per_K": 3.6, "zero_point_swelling_percent_of_volume": 0.67, "volume_at_300_K_Å3_per_atom": 13.4, "density_at_300_K_g_per_cm3": 5.36, "static_bulk_modulus_GPa": 149, "bulk_modulus_at_0_K_GPa": 146, "bulk_modulus_at_300_K_GPa": 143, "heat_capacity_at_constant_pressure_at_300_K_J_per_K_mol_atoms": 19.9, "specific_heat_at_300_K_J_per_g_K": 0.461, "calculated_wavevectors": [{"at": "q = (1/2, 1/2, 0)", "percent_of_zone": 50.0, "modes_as_cm-1_and_gruneisen_parameter": [[75, 0.9], [81, 0.5], [83, 0.7], [89, 2.2], [118, 3.4], [134, 2.0], [137, 0.9], [147, 1.3], [149, 1.0], [156, 1.3], [160, 1.5], [162, 1.6], [166, 1.9], [167, 0.9], [176, 3.23], [181, 1.53], [197, 1.73], [203, 1.51], [218, 1.83], [222, 1.22], [231, 2.05], [244, 1.86], [249, 1.93], [254, 1.48], [256, 1.53], [282, 1.51], [291, 1.11], [300, 1.59], [319, 1.61], [321, 1.19], [332, 1.56], [338, 1.92], [339, 1.27], [346, 1.52], [351, 1.75], [355, 1.69], [361, 1.73], [364, 1.69], [379, 1.64], [379, 1.36], [392, 1.51], [400, 1.21], [409, 1.39], [426, 1.38], [444, 1.53], [445, 1.18], [495, 1.22], [497, 1.24], [519, 0.93], [556, 1.05], [570, 0.99], [577, 0.96], [578, 0.73], [597, 1.15], [605, 1.13], [620, 1.27], [629, 0.75], [630, 1.07], [668, 0.77], [669, 0.8]]}, {"at": "q = (1/2, 1/2, 1/2)", "percent_of_zone": 50.0, "modes_as_cm-1_and_gruneisen_parameter": [[98, 1.4], [98, 1.4], [113, 1.6], [113, 1.6], [130, 1.5], [130, 1.5], [137, 0.9], [137, 0.9], [147, 0.7], [147, 0.7], [153, 1.1], [153, 1.1], [176, 1.65], [176, 1.65], [194, 1.46], [194, 1.46], [206, 1.94], [206, 1.94], [214, 1.91], [214, 1.91], [240, 1.66], [240, 1.66], [247, 1.89], [247, 1.89], [272, 1.84], [272, 1.84], [295, 2.04], [295, 2.04], [313, 1.79], [313, 1.79], [336, 1.63], [336, 1.63], [347, 1.5], [347, 1.5], [357, 1.41], [357, 1.41], [370, 1.23], [370, 1.23], [390, 1.4], [390, 1.4], [407, 1.44], [407, 1.44], [435, 1.27], [435, 1.27], [451, 1.2], [451, 1.2], [508, 1.18], [508, 1.18], [518, 1.2], [518, 1.2], [557, 1.05], [557, 1.05], [571, 0.91], [571, 0.91], [604, 0.92], [604, 0.92], [647, 0.97], [647, 0.97], [662, 0.91], [662, 0.91]]}]}, "measured": ["Measured: linear thermal expansion coefficient 10.7 10⁻⁶/K (polycrystal, 69.98% dense, 295 to 1273 K, dilatometry)."], "ground_state": {"method": "r²SCAN", "program": "dft", "energy_above_hull_meV_per_atom": 1, "magnetic_order": "none"}, "notes_on_the_results": {"notes": ["As a check, a set that samples the zone more coarsely (one special wavevector, in a supercell of 40 atoms) gives a mean coefficient of 8.3 × 10⁻⁶/K and a mean Grüneisen parameter of 1.47, both at 300 K. Along an axis the two sets' coefficients differ by up to 0.5 × 10⁻⁶/K. Both sets were chosen by the learned potentials PET-OMAD and PET-MAD, which give 9.4 and 8.6 × 10⁻⁶/K for the mean coefficient at 300 K, on structures that the potentials relaxed and DFT didn't.", "In the coarser set of wavevectors, the Grüneisen parameters of the groups of modes differ by up to 0.08, and their mean frequencies by up to 2%.", "No mode at these wavevectors has a negative Grüneisen parameter.", "In DFT the crystal has no imaginary mode at the wavevectors that were calculated for these numbers, near the volume that zero-point motion gives it. It is stable throughout the zone in the learned potentials PET-OMAD, PET-MAD and PET-OMat, on structures that the potentials relaxed and DFT didn't.", "A separate calculation of its harmonic spectrum, by frozen waves, found no imaginary mode at its own wavevectors."]}, "run_times": {"this_property": ["The learned potential PET-OMAD, relaxation, and quasi-harmonic phonons in supercells (20-atom unit cell): 4.9 min on 4 vCPUs (Intel Xeon).", "The learned potential PET-MAD, relaxation, and quasi-harmonic phonons in supercells (20-atom unit cell): 6.5 min on 4 vCPUs (Intel Xeon).", "The learned potential PET-OMat, relaxation, and quasi-harmonic phonons in supercells (20-atom unit cell): 4.8 min on 4 vCPUs (Intel Xeon).", "r²SCAN single point, 48 runs (20 atoms, 90 k-points): 14 to 32 s each on 4 vCPUs (AMD EPYC), summing to 19 min.", "r²SCAN single point, 360 runs (40 atoms, 24 k-points): 11 to 25 s each on 16 vCPUs (AMD EPYC), summing to 1.7 h.", "Together these used 30 vCPU-hours."]}}